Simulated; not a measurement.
{"formula": "GeSi", "space_group": "C2/m", "property": "electric field gradients and quadrupole couplings", "method": {"name": "r²SCAN", "program": "dft", "known_error": "In our tests on 74 crystals, 83 quadrupole couplings of various elements lay typically 10% from the measured ones, and within 25% four times in five, though small ones can be far off."}, "notes": ["The gradients are for atoms at rest. Vzz is the tensor's principal value of largest size. A coupling is the size of eQVzz/h, for the isotope's tabulated quadrupole moment Q (Stone, IAEA, INDC(NDS)-0833, 2021). A site's number counts its element's sites in the structure's order."], "caution": "The crystal's structure or ground state is in some doubt; see the notes after the results.", "structure": {"cell": {"a": 17.648, "b": 3.922, "c": 7.619, "beta": 90.57}, "sites": [["Ge", "4i", 0.0579, 0, 0.4107], ["Ge", "4i", 0.2999, 0, 0.254], ["Ge", "4i", 0.3698, 0, 0.9812], ["Si", "4i", 0.0565, 0, 0.083], ["Si", "4i", 0.2781, 0, 0.7481], ["Si", "4i", 0.3677, 0, 0.5248]], "relaxed_in": "r²SCAN", "starting_structure": "a calculated one from the Open Quantum Materials Database"}, "values": {"sites": {"Ge1": {"Vzz_1e21_V_per_m2": -3.31, "asymmetry": 0.76, "Vzz_axis": "along b", "isotope": "73Ge", "quadrupole_coupling_size_MHz": 15.7, "highest_NQR_line_MHz": 2.49}, "Ge2": {"Vzz_1e21_V_per_m2": 2.44, "asymmetry": 0.03, "Vzz_axis": "at 80° to its shortest bond (to Si)", "isotope": "73Ge", "quadrupole_coupling_size_MHz": 11.5, "highest_NQR_line_MHz": 1.92}, "Ge3": {"Vzz_1e21_V_per_m2": 1.4, "asymmetry": 0.29, "Vzz_axis": "towards a neighbouring Ge", "isotope": "73Ge", "quadrupole_coupling_size_MHz": 6.65, "highest_NQR_line_MHz": 1.1}, "Si1": {"Vzz_1e21_V_per_m2": 1.56, "asymmetry": 0.74}, "Si2": {"Vzz_1e21_V_per_m2": -1.14, "asymmetry": 0.64}, "Si3": {"Vzz_1e21_V_per_m2": -0.9, "asymmetry": 0.18}}}, "ground_state": {"method": "r²SCAN", "program": "dft", "energy_above_hull_meV_per_atom": 58, "magnetic_order": "none"}, "notes_on_the_results": {"notes": ["By Löwdin's projections, Ge1's p orbital along the axis of Vzz holds 0.93 electrons, and the two across it 0.91 each on average; Ge2's p orbital along the axis of Vzz holds 0.92 electrons, and the two across it 0.94 each on average; Ge3's p orbital along the axis of Vzz holds 0.91 electrons, and the two across it 0.93 each on average. These counts move charge from anions to cations, so they compare only between sites with like neighbours, and to about 0.03 electron. In our tests an imbalance of under 0.2 electron followed the gradient poorly.", "The remaining notes are on the crystal's structure and ground state.", "Another structure of this formula, one from the Materials Project in space group P2_1, lies 50 meV per atom below the crystal.", "At its size, the gap in r²SCAN is typically 20 to 40% too narrow, by our tests, and can be under half the real one."]}, "run_times": {"this_property": ["r²SCAN single point with electric field gradients (12 atoms, 160 k-points): 14 s on 4 vCPUs (AMD EPYC).", "r²SCAN single point (12 atoms, 160 k-points): 21 s on 4 vCPUs (AMD EPYC).", "Together these used 2.3 vCPU-minutes."]}}